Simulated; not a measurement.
{"formula": "PdAu2", "space_group": "I4/mmm", "property": "plasma frequency and Fermi velocity", "method": {"name": "r²SCAN", "program": "The DFT code and BoltzTraP2 26.3.1", "known_error": "In our tests on 28 metals, its plasma frequencies missed the measured ones by 13% in the median and were mostly too high, most of all in the magnets Fe and FeSn, at 1.7 and 2.6 times the measured."}, "notes": ["BoltzTraP2 interpolated the bands from 351 irreducible k-points. The sums over the Fermi surface are at 300 K, without spin–orbit coupling. The plasma frequency is Drude's, unscreened. All electrons are taken to have one mean free path λ, which isn't calculated. Correlations that make electrons heavier are left out."], "values": {"plasma_frequency_eV": 6.99, "rms_fermi_velocity_1e5_m_per_s": 9.08, "resistivity_times_mean_free_path_1e-16_ohm_m2": 9.94, "lowest_plasma_frequency_eV": 6.96, "highest_plasma_frequency_eV": 7.07, "resistivity_times_mean_free_path_along_best_axis_1e-16_ohm_m2": 9.43, "resistivity_times_mean_free_path_along_worst_axis_1e-16_ohm_m2": 11.1}, "structure": {"cell": {"a": 2.908, "c": 11.79}, "sites": [["Pd", "2a", 0, 0, 0], ["Au", "4e", 0, 0, 0.3372]], "relaxed_in": "r²SCAN", "starting_structure": "a calculated one from the Open Quantum Materials Database"}, "ground_state": {"method": "r²SCAN", "program": "dft", "energy_above_hull_meV_per_atom": 18, "magnetic_order": "none"}, "notes_on_the_results": {"notes": ["The plasma frequency is 6.96 eV in the ab plane and 7.07 along c, with a root mean square of 6.99. On their own k-mesh, these sums have 0.38 states per eV and atom at the Fermi level.", "The resistivity times λ is 9.43 × 10⁻¹⁶ Ω m² in the ab plane and 11.1 along c, with a harmonic mean of 9.94.", "The remaining notes are on the crystal's structure and ground state.", "Another structure of this formula, one from Alexandria in space group C2/m, lies 11 meV per atom below the crystal."]}, "run_times": {"this_property": ["r²SCAN single point with band energies, 3 runs (3 atoms, 1,125 k-points): from 11 s (bands at 157 k-points) to 17 s (bands at 320 k-points) on 4 vCPUs (Intel Xeon), summing to 40 s.", "BoltzTraP2, band interpolation and Boltzmann transport, 2 runs (3 atoms, 4 bands): 10 s (157 irreducible k-points) and 12 s (351 irreducible k-points) on 4 vCPUs (AMD EPYC).", "Together these used 4.1 vCPU-minutes."]}}